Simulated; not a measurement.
{"formula": "ReB2", "space_group": "P6_3/mmc", "property": "Seebeck coefficient against doping and temperature", "of": {"carriers": "electrons"}, "method": {"name": "Boltzmann equation at a constant relaxation time, on r²SCAN's bands with spin–orbit coupling", "program": "The DFT code and BoltzTraP2 26.3.1", "known_error": "In our tests on six undoped semimetals at 300 K, it had the wrong sign in four, and missed the measured coefficients by 9 to 177 μV/K. In later tests with the DFT code on ScAs and WSi₂, whose bands overlap by over 1 eV, it had the right signs, and missed their small coefficients by up to 7 μV/K. Our only test on a doped crystal whose bands overlap by over 0.1 eV in r²SCAN was Cu₃SbSe₄, which is really a semiconductor, and there it missed measured coefficients by up to 340 μV/K."}, "notes": ["Each mass is that of one parabolic band with as many electrons and the same conductivity or Seebeck coefficient. Those are of the electrons alone, and count the undoped crystal's own among them. The Seebeck mass is null where no such band was found.", "The values without an axis are for grains of all orientations side by side.", "While one sign of carrier conducts, the coefficient depends on how the relaxation time changes with energy, and not on its length. The second set of values has scattering in proportion to the density of states, which in doped crystals missed measurements by more, nearly always falling short, and sometimes had the wrong sign. Among undoped semimetals it had the measured sign in CoSi, NbP, NbAs, TaAs and ScAs, but on r²SCAN's bands not in Fe₂VAl.", "Doping only moves the Fermi level in the static crystal's bands, which is crude at 10²¹ per cm³. Phonon drag and polarons are left out, and whether the crystal can be so doped or so heated isn't calculated."], "caution": "Some of these results are doubtful; see the notes after them.", "values": {"seebeck_coefficient_microvolt_per_K": null}, "structure": {"cell": {"a": 2.903, "c": 7.461}, "sites": [["Re", "2c", "1/3", "2/3", 0.25], ["B", "4f", "1/3", "2/3", 0.5481]], "relaxed_in": "r²SCAN", "starting_structure": "a measured one from the Crystallography Open Database"}, "ground_state": {"method": "r²SCAN", "program": "dft", "energy_above_hull_meV_per_atom": 0, "magnetic_order": "none"}, "notes_on_the_results": {"notes": ["The interpolation puts a band edge 149 meV beyond every calculated level, which is more than our check allows. So the figures are only a guide, and aren't counted as this crystal's values.", "The undoped crystal's own electrons and holes change the coefficient by 10 μV/K or more up to 10²¹ per cm³ at 300 K, up to 10²¹ at 600 K and up to 10²¹ at 900 K, and the second set's often at heavier doping and lower temperature too. Those values, of which some even have their sign reversed, hang on the overlap, and on giving electrons and holes the same relaxation time. r²SCAN can close a real gap.", "The bands have an overlap of 3.09 eV, against an overlap of 3.04 eV without spin–orbit coupling. A narrow gap or an overlap can change much with the method, and these results with it.", "Within 0.3 eV of their bottom, the conduction bands have minima at a point near k = (0.08, 0.08, 0.5) (6 valleys). Here k is in the reciprocal axes of the conventional cell. Valleys with a barrier of under 15 meV between them count as one.", "BoltzTraP2 interpolated the bands from 713 k-points that symmetry leaves distinct, and misses further points in and around the overlap by about 12 meV.", "If the real crystal has a gap, even HSE06 may leave it too narrow or closed, since the structure was relaxed without one, which can move the bonds that set it.", "The undoped values hang on the overlap, and the coefficient above all on the assumption that electrons and holes have the same relaxation time. At 300, 600 and 900 K the two sets disagree even in its sign, so the bands alone don't settle it.", "No doping that was calculated gives the coefficient the carriers' own sign, so they have no power factor."]}, "run_times": {"this_property": ["r²SCAN+SOC single point with band energies, 4 runs (6 atoms, 1,176 k-points): from 7 s (bands at 63 k-points) to 13 s (bands at 246 k-points) on 16 vCPUs (AMD EPYC), summing to 36 s.", "BoltzTraP2, band interpolation and Boltzmann transport (6 atoms, 6 bands, 713 irreducible k-points): 76 s on 4 vCPUs (AMD EPYC).", "BoltzTraP2, band interpolation and search for valleys (6 atoms, 6 bands, 713 irreducible k-points): 65 s on 4 vCPUs (AMD EPYC).", "Together these used 19 vCPU-minutes."]}}